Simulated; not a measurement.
{"formula": "LaRh2O6", "space_group": "P-31m", "property": "effective masses", "method": {"name": "r²SCAN without spin–orbit coupling or phonons, as the bare bands' conductivity masses, averaged over each edge's carriers at 300 K", "program": "The DFT code and BoltzTraP2 26.3.1"}, "notes": ["A carrier's mass is the harmonic mean over directions.", "The distance to the next band is the least at one k-point, among the states within 0.1 eV of the edge.", "The moments are held in their order, which a real crystal may have lost at 300 K. Another order, even of nearly the same energy, can halve or double a heavy mass.", "Values are capped at 50 mₑ. A heavier mass is only rough, and the interpolation's noise can make it far too light.", "The remaining notes are on the crystal's structure and ground state.", "r²SCAN can choose the wrong magnetic order, or give one to a crystal that really has none."], "caution": "Some of these results are doubtful; see the notes after them.", "structure": {"cell": {"a": 5.188, "c": 5.146}, "sites": [["La", "1a", 0, 0, 0], ["Rh", "2d", "1/3", "2/3", 0.5], ["O", "6k", 0.3691, 0, 0.2916]], "relaxed_in": "r²SCAN", "starting_structure": "a calculated one from the Alexandria database"}, "values": {"electron_mass_mₑ": 12, "electron_masses_by_direction_mₑ": {"in the ab plane": 8.4, "along c": "over 50"}, "electron_density_of_states_mass_mₑ": 8.8, "effective_density_of_conduction_states_at_300_K_per_cm3": 6.5e+20, "distance_to_the_next_conduction_band_of_its_spin_eV": 0.11, "hole_mass_mₑ": 1.9, "hole_masses_by_direction_mₑ": {"in the ab plane": 1.3, "along c": 44}, "hole_density_of_states_mass_mₑ": 6.1, "effective_density_of_valence_states_at_300_K_per_cm3": 3.8e+20, "distance_to_the_next_valence_band_of_its_spin_eV": 0.0}, "ground_state": {"method": "r²SCAN", "program": "dft", "energy_above_hull_meV_per_atom": 62, "magnetic_order": "antiferromagnetic"}, "notes_on_the_results": {"notes": ["Electrons: 8.44 mₑ in the ab plane and 53 along c, with a harmonic mean of 11.7. Their density-of-states mass, with all bands and valleys, is 8.77 mₑ. At the edge's own wavevector, the next band of its spin lies 0.16 eV higher. Among the states within 0.1 eV of the edge, that vertical distance falls to about 0.11 eV.", "The gap of these bands, 0.18 eV, is well under HSE06's, 0.53, but HSE06 can overstate the gaps of such compounds, so either may be the nearer.", "The real crystal may be a metal, without these band edges.", "The magnetic cell is twice as large as the crystal's primitive cell. That folds the bands, so the next band can be the same one, brought from another wavevector.", "The remaining notes are on the crystal's structure and ground state.", "Without a U, the gap in r²SCAN of a compound with moments on an open d shell can be several times too narrow.", "The ground state leaves out spin–orbit coupling, which is strong on Rh, and can change or remove the moments, and with them the order and any gap."], "on_the_method": {"known_error": "We have no test on magnets or on bands as narrow as its electrons', whose masses depend strongly on the functional, and whose real carriers often hop as small polarons."}}, "run_times": {"this_property": ["r²SCAN single point with band energies, 6 runs (18 atoms, 500 k-points, spin-polarised): from 18 s (bands at 1 k-point) to 68 s (bands at 320 k-points) on 16 vCPUs (AMD EPYC), summing to 3.7 min.", "BoltzTraP2, band interpolation and Boltzmann transport (18 atoms, 14 bands, 351 irreducible k-points): 7 s on 4 vCPUs (Intel Xeon).", "Together these used 59 vCPU-minutes."]}}